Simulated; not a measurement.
{"property": "XPS core-level shifts at a defect", "host": "α-quartz SiO₂", "formula": "SiO2", "space_group": "P3_221", "defect": "B on a site of Si next to a vacancy of O", "symbol": "B_Si–v_O(+1)", "charge": 1, "series": ["Core-level shifts of B in α-quartz SiO₂", "Core-level shifts of the host's atoms around a guest on a site of Si next to a vacancy of O in α-quartz SiO₂"], "method": "Every value is calculated by DFT, and not measured, in the plane-wave PAW program VASP 6.6.1. The cell has 144 sites, on a lattice from r²SCAN in our DFT code, with one mean-value k-point, a cutoff of 410 eV and the PAW files B_GW, O and Si_GW. The start is the lowest state of this charge in an earlier search of many sites, shapes and spins, in r²SCAN and HSE06. Its relaxation is in the meta-GGA r²SCAN, as a closed shell. That state's bonds, charges and core levels are used to choose at most three atoms, within 5.5 Å of the defect. On that structure, r²SCAN, the screened hybrid HSE06 and the GGA PBEsol give each one's binding energy as the difference of two total energies (ΔSCF), without and with a whole core hole. Its electron leaves the cell, the valence electrons relax, and the atoms and the other core electrons are held. The hole has no spin, and there is no spin–orbit coupling. Such an energy holds a constant of the PAW file, so only its shift is given, from a reference in the same supercell. Our own code aligns each cell with the perfect one by its far atoms' core levels, and takes out the potential of a charged defect's images, as Kumagai and Oba's point charges (Phys. Rev. B 89, 195205) in the crystal's calculated static permittivity. Bader charges are from critic2, with the smooth valence density summed in the whole density's basins, so they can differ from all-electron ones. The warm-ups start from neutral atoms' density, which in a charged cell draws a harmless warning from VASP's mixer (BRMIX).", "definitions": "A positive shift is to a higher binding energy. It's that between two peaks of one sample, with one Fermi level, in the limit of few defects. A defect that moves the Fermi level also moves all the peaks together, which isn't counted. A charged defect's own potential is counted, with no screening by free carriers or by a nearby defect of the other sign. The initial-state part is from the Kohn–Sham core level in the ground state, and the screening part is the rest, which is negative where the electrons screen the hole better than at the reference. The final state is the one that an SCF with a closed shell reached, and there are no satellites, widths or intensities. Few atoms lie beside a dilute defect, so a shift doesn't show that its peak could be seen. A small v is a vacancy.", "lab_check": "This method missed its lab check, whose mark was a mean miss of 25%. On 36 shifts of a host's atom with one or two known bonds changed, r²SCAN's mean miss was 0.63 eV, or 56% of the measured shifts' mean size (59% in HSE06 and 52% in PBEsol). Of the 34 that were measured at 0.3 eV or more, it gave 33 the right sign and 1 almost no shift, but it gave the smaller shift of Si–H in silicon the wrong sign. All are lines of O, C, Si, Ge or As, so no metal's line was checked, and none was measured at a lone defect in a bulk crystal. They are of the same bond at a surface, at an interface or in a film, where its strain, screening and charge differ. Our shift was too large in 13 of the 14 where our defect was charged (mostly O–H), and too small in 15 of the 22 where it was neutral. On 6 shifts between two forms of a guest, mostly in heavily doped or implanted samples, r²SCAN's mean miss was 2.55 eV (89%), with every sign right. Most of that miss is from two shifts in SiO₂ between forms of opposite charge, which it made about 2.5 times too large.", "known_error": "In our tests in r²SCAN, a cell about twice as large moved 35 shifts at 16 charged defects by a mean 0.02 eV (1.5% of their mean size) and at most 0.08, and 12 shifts at 6 neutral ones by a mean 0.04 eV (6%) and at most 0.15, at a deep defect in silicon. A cutoff of 600 eV with harder PAW files for the light elements moved 20 shifts by a mean 0.01 eV (0.7%). Like atoms' core levels in the perfect cells differ by up to 0.04 eV, and mostly by under 0.01, so a shift of under 0.1 eV means little. Searching 61 defects again, with three times the random moves, found a lower state at 7 of their 183 stable charges (4%).", "notes": ["In r²SCAN the core levels of the atoms far from B_Si–v_O(+1) scatter by 0.16 eV, so its alignment is less sure, and any error in that moves all its shifts alike.", "In our test on one pair of gas molecules, the frozen core of this PAW file for B made the B 1s shift 7% larger than all-electron ΔSCF's in PySCF."], "lines": [{"line": "B 1s", "atom": "B2", "which": "the defect's own B", "neighbours_in_r²SCAN": "3 O at 1.35 to 1.37 Å", "Bader_charge_in_r²SCAN_e": 2.39, "against": "the line of B_Si(-1) in the same crystal", "shift_eV": {"r²SCAN": 2.14, "HSE06": 2.17, "PBEsol": 2.02}, "agreement_between_methods": "The three methods agree on the sign. They span 0.15 eV, or 7% of their mean size.", "parts_in_r²SCAN_eV": {"initial_state": 2.0, "screening": 0.14}, "alignment_and_images_included_in_r²SCAN_eV": 1.35, "reference_sites_in_r²SCAN": [{"neighbours": "4 O at 1.47 to 1.48 Å", "Bader_charge_e": 2.43}]}, {"line": "O 1s", "atom": "O3", "which": "the O whose bonds the defect changes most, or one of several such, which is on or near a site of its own, 1.4 Å from the nearest part of the defect", "neighbours_in_r²SCAN": "1 B at 1.35 Å and 1 Si at 1.60 Å", "Bader_charge_in_r²SCAN_e": -1.61, "against": "the line of O in the perfect crystal", "shift_eV": {"r²SCAN": 0.69, "HSE06": 0.69, "PBEsol": 0.7}, "agreement_between_methods": "The three methods agree on the sign. They span 0.01 eV, or 1% of their mean size.", "parts_in_r²SCAN_eV": {"initial_state": 0.59, "screening": 0.1}, "alignment_and_images_included_in_r²SCAN_eV": 0.55, "reference_sites_in_r²SCAN": [{"neighbours": "2 Si at 1.61 to 1.62 Å", "Bader_charge_e": -1.62}]}, {"line": "O 1s", "atom": "O9", "which": "of the O at and around the defect, the one with the largest initial-state shift, which is on or near a site of its own, 1.8 Å from the nearest part of the defect", "neighbours_in_r²SCAN": "3 Si at 1.77 to 1.82 Å", "Bader_charge_in_r²SCAN_e": -1.66, "against": "the line of O in the perfect crystal", "shift_eV": {"r²SCAN": 2.99, "HSE06": 3.03, "PBEsol": 2.89}, "agreement_between_methods": "The three methods agree on the sign. They span 0.14 eV, or 5% of their mean size.", "parts_in_r²SCAN_eV": {"initial_state": 3.38, "screening": -0.39}, "alignment_and_images_included_in_r²SCAN_eV": 0.52, "reference_sites_in_r²SCAN": [{"neighbours": "2 Si at 1.61 to 1.62 Å", "Bader_charge_e": -1.62}]}], "structure_in_r²SCAN": {"shape": "One Si lies between the sites, with 4 O at 1.58 to 1.82 Å. One B lies 0.66 Å from a 4-fold site of Si, with 3 O at 1.35 to 1.37 Å. A 2-fold site of O is empty, 3.00 Å from the Si and 2.26 Å from the B. A 4-fold site of Si is empty, 1.39 Å from the Si and 3.66 Å from the B. The two empty sites are 1.62 Å apart. Those two atoms are 4.99 Å apart.", "largest_force_eV_per_Å": 0.02, "triplet_above_the_closed_shell_at_this_structure_and_k_point_eV": 6.68, "nearest_and_most_shifted_atoms": {"columns": "atom, x, y and z (Å from the defect's middle), Bader charge (e), and initial-state shift (eV; B 1s, O 1s and Si 2p) from its own site in the perfect crystal, or for one of the defect's own atoms from its reference", "rows": ["Si1 -1.259 1.267 -1.488 +3.21 +1.81", "B2 1.145 -1.947 1.481 +2.39 +2.00", "O3 0.052 -1.808 2.266 -1.61 +0.59", "O4 2.366 -1.548 1.949 -1.61 +0.49", "O5 1.050 -2.481 0.222 -1.59 +0.51", "O6 -1.613 1.917 -0.089 -1.61 +1.34", "O7 -1.655 -0.264 -1.563 -1.60 +1.24", "O8 0.261 1.463 -1.948 -1.60 +1.36", "O9 -2.191 2.248 -2.701 -1.66 +3.38", "Si10 2.031 -3.547 -0.519 +3.23 +0.50", "Si11 3.477 -1.819 3.084 +3.23 +0.51", "Si12 -1.369 -1.636 2.984 +3.24 +0.57", "Si13 1.070 2.776 -2.482 +3.23 +0.98", "O14 2.965 -4.197 0.632 -1.62 +0.41", "O15 -4.282 1.269 -1.575 -1.61 +1.13", "Si16 -1.469 -1.590 -2.508 +3.23 +0.80", "Si17 -3.865 2.640 -2.272 +3.22 +1.70", "Si18 -1.377 2.898 -4.136 +3.21 +1.66", "O19 -4.744 2.959 -3.568 -1.61 +1.21"]}, "references": {"B_Si(-1)": "One B lies on a 4-fold site of Si, with 4 O at 1.47 to 1.48 Å."}, "primitive_cell_Å": ["4.9192 0.0000 0.0000", "-2.4596 4.2602 0.0000", "0.0000 0.0000 5.4160"], "supercell_matrix": [[-2, 1, 0], [-2, -3, 0], [2, 1, 2]], "nearest_image_Å": 13}, "run_times": ["r²SCAN relaxation in VASP, with core levels and a triplet's single point (143 atoms): 845 s on 16 vCPUs (AMD EPYC).", "r²SCAN relaxation of the perfect cell in VASP, with core levels and Bader charges (144 atoms): 271 s on 16 vCPUs (Intel Xeon).", "r²SCAN relaxation in VASP, with core levels, a triplet's single point and Bader charges (144 atoms): 1,064 s on 16 vCPUs (AMD EPYC).", "r²SCAN single point in VASP, and its Bader charges in critic2, 3 runs (143 to 144 atoms): 191 to 206 s each on 16 vCPUs (AMD EPYC).", "r²SCAN single points without a core hole and with each, in VASP, from a semilocal warm-up, 3 runs (143 to 144 atoms): 248 to 686 s each on 16 vCPUs (AMD EPYC).", "HSE06 single point without a core hole, in VASP, from a semilocal warm-up, 3 runs (143 to 144 atoms): 550 to 777 s each on 16 vCPUs (AMD EPYC).", "HSE06 single point with a core hole, in VASP, from a semilocal warm-up, 5 runs (143 to 144 atoms): 557 to 1,044 s each on 16 vCPUs (AMD EPYC, Intel Xeon).", "PBEsol single points without a core hole and with each, in VASP, from a semilocal warm-up, 3 runs (143 to 144 atoms): 157 to 348 s each on 16 vCPUs (AMD EPYC).", "PBEsol single point without a core hole, in VASP, from a semilocal warm-up (144 atoms): 74 s on 16 vCPUs (Intel Xeon)."]}